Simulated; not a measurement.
{"formula": "SrCr2O4", "space_group": "Pmmn", "property": "surface energy and band edges", "of": {"face": "(2 0 1)", "termination": "Sr (out of SrO8), with 8 O (out of SrO8) at 0.78 Å and Sr2Cr8 at 1.63 Å beneath it as cut"}, "method": {"name": "r²SCAN+U (U = 1 eV on Cr) on a slab, with HSE06 for the band edges that are marked so", "program": "dft", "known_error": "Magnets with a gap are untested, and on ten faces of other crystals ionisation energies were on average 0.8 eV too low in r²SCAN and 0.4 eV off in HSE06, and up to 1.7 and 1.1 too low. No slab in those tests had a U."}, "notes": ["The slab was started in the crystal's magnetic order, and no other was tried at the face.", "The band edges are the crystal's own, and leave out the face's states in the gap.", "The moments are sizes, for each element's outermost atoms, however deep those lie. Each is within a sphere whose radius is about 0.4 of its atom's shortest bond, so a change in that bond at the face changes the value by that alone.", "The cut isn't flat, but goes round some atoms.", "The cut breaks 11.6 Cr–O (1.98 to 2.05 Å) and 5.8 Sr–O (2.55 to 2.57 Å) bonds per nm², for the two new faces together.", "With a U, the d or f electrons at a face may have several states, and no other was sought.", "The slab is bare and stoichiometric. A learned potential (PET-OMat) chose its cut and starting positions, from which r²SCAN+U relaxed it, with its middle held. A reconstruction may have been missed.", "The remaining notes are on the crystal's structure and ground state.", "In our tests on oxides, the gap in r²SCAN with a U missed measured ones by 0.5 eV on average, and was about as often too wide as too narrow.", "r²SCAN+U can choose the wrong magnetic order, or give one to a crystal that really has none."], "caution": "Some of these results are doubtful; see the notes after them.", "values": {"surface_energy_J_per_m2": 1.36, "ionisation_energy_eV": 4.73, "electron_affinity_eV": 1.53, "ionisation_energy_hse06_eV": 5.67, "electron_affinity_hse06_eV": 1.11, "gap_at_face_eV": 2.05, "filled_surface_states_above_valence_top_eV": 0.56, "empty_surface_states_below_conduction_bottom_eV": 0.59, "tensile_surface_stress_averaged_over_directions_N_per_m": 0.3, "outer_atoms_move_out_from_slab_middle_A": {"Sr": -0.03}, "moment_within_spheres_of_topmost_atoms_μB": {"Cr": 2.32}, "their_moment_within_spheres_in_the_crystal_μB": {"Cr": 2.41}}, "structure": {"origin_choice": 2, "cell": {"a": 5.88, "b": 11.648, "c": 5.133}, "sites": [["Sr", "2a", 0.25, 0.25, 0.1387], ["Sr", "2b", 0.25, 0.75, 0.4557], ["Cr", "4c", 0, 0, 0], ["Cr", "4e", 0.25, 0.0068, 0.5036], ["O", "4e", 0.25, 0.0915, 0.8346], ["O", "4e", 0.25, 0.5849, 0.1731], ["O", "8g", 0.003, 0.594, 0.6662]], "relaxed_in": "r²SCAN+U (U = 1 eV on Cr)", "starting_structure": "a measured one from the Crystallography Open Database", "slab": {"atoms": 168, "thickness_A": 15.3, "surface_cell": {"a": 11.65, "b": 11.83, "gamma": 90.0}}}, "ground_state": {"method": "r²SCAN+U", "program": "dft", "energy_above_hull_meV_per_atom": 0, "magnetic_order": "antiferromagnetic"}, "notes_on_the_results": {"notes": ["Those differ slightly, which adds to the error of any difference between the runs, and can by itself fail a check.", "Relaxing moves Sr atoms by up to 1.0 Å, so the values are of a face that has rearranged, and may no longer end as it was cut.", "The remaining notes are on the crystal's structure and ground state.", "In its magnetic order, a distortion shifts atoms by up to 0.04 Å, which is averaged out in the structure that is given."]}, "run_times": {"this_property": ["The learned potential PET-OMat, first guess at the structure, which DFT may not use (28 atoms): 9 s on 4 vCPUs (AMD EPYC).", "The learned potential PET-OMat, screening and relaxations of candidate slabs, 5 runs: from 10 s (at most 96 atoms) to 5.4 min (at most 96 atoms, 9 faces) on 16 vCPUs (AMD EPYC), summing to 15 min.", "r²SCAN+U relaxation in a fixed cell, 7 runs (spin-polarised, cell with vacuum): from 2.7 min (84 atoms, 6 k-points, 7 steps) to 6.3 min (168 atoms, 4 k-points, 6 steps) on 16 vCPUs (AMD EPYC), summing to 34 min.", "r²SCAN+U relaxation in a fixed cell (112 atoms, 28 k-points, spin-polarised, cell with vacuum, 5 steps): 8.9 min on 32 vCPUs (AMD EPYC).", "r²SCAN+U single point, 14 runs (spin-polarised): from 25 s (28 atoms, 40 k-points) to 6.7 min (140 atoms, 8 k-points, cell with vacuum) on 16 vCPUs (AMD EPYC), summing to 41 min.", "r²SCAN+U single point with band energies, 4 runs (spin-polarised): from 15 s (28 atoms, 24 k-points, bands at 1 k-point) to 13 min (168 atoms, 4 k-points, bands at 12 k-points, cell with vacuum) on 16 vCPUs (AMD EPYC), summing to 37 min.", "r²SCAN+U single point with band energies (28 atoms, 18 k-points, bands at 1 k-point, spin-polarised): 37 s on 4 vCPUs (AMD EPYC).", "HSE06 single point with band energies (28 atoms, 18 k-points, bands at 5 k-points, spin-polarised): 2.0 min on 16 vCPUs (Intel Xeon).", "HSE06 single point, 3 runs (spin-polarised, cell with vacuum): from 4.6 min (84 atoms, 3 k-points) to 15 min (112 atoms, 4 k-points) on 16 vCPUs (AMD EPYC), summing to 24 min.", "r²SCAN+U relaxation in a fixed cell (56 atoms, 6 k-points, spin-polarised, cell with vacuum, 8 steps): 15 min on 16 vCPUs (AMD EPYC).", "r²SCAN+U single point, 2 runs (60 k-points, spin-polarised, cell with vacuum): 22 min (56 atoms) and 96 min (112 atoms) on 32 vCPUs.", "r²SCAN+U single point (56 atoms, 8 k-points, spin-polarised, cell with vacuum): 6.2 min on 16 vCPUs (AMD EPYC).", "HSE06 single point, with its SCF unconverged (56 atoms, 8 k-points, spin-polarised, cell with vacuum): 17 min on 16 vCPUs (AMD EPYC).", "HSE06 single point, unfinished (56 atoms, 8 k-points, spin-polarised, cell with vacuum): 20 h on 16 vCPUs (AMD EPYC).", "Together these used 438 vCPU-hours.", "These runs were for 4 cuts of its faces together."]}}